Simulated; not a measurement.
{"formula": "Mg5TeSe4", "space_group": "P3m1", "property": "lattice thermal conductivity", "of": {"temperature_K": 300}, "method": {"name": "the phonons' Boltzmann equation with three-phonon, four-phonon and isotope scattering, and wave-like tunnelling between branches, on forces from r²SCAN+rVV10", "program": "The DFT code, phono3py 4.13 and FourPhonon 1.3, with our own scripts for the force constants", "known_error": "In our test of r²SCAN near 300 K on 44 crystals that are bonded in three dimensions, it lay typically 13% above single crystals' measured values and 50% above polycrystals', and one in ten was off by a factor of 2."}, "notes": ["Te and Se are ordered here on sites with like surroundings, over which a real sample may mix them at random. The conductivity is the ordered model's. Scattering by disorder is left out, so the disordered alloy's may be several times lower, above all where it mixes unlike masses.", "The conductivity is a mean over directions, for the perfect lattice as it is at 0 K, whether or not that survives to this temperature.", "The force constants were fitted to the forces in 70 randomly displaced supercells, with Born charges found by perturbation theory with r²SCAN.", "The strongest bonds set the cubic forces' share, which says little of a loosely held atom.", "The carriers' medians are weighted by the heat that each mode carries, and that of the free path needn't be the product of the other two. These medians follow whichever modes still carry the heat, so more scattering can raise them.", "The carriers' speed along a direction is only its part that way, and the figures that name no direction are of the mean.", "Branches are counted from the lowest at each wavevector.", "The phonons' mesh has 363 wavevectors, and a listed mode's share of the heat is that of all its equivalent wavevectors together. The modes nearest Γ also stand for the longer waves that the mesh misses, so their shares, and those of the lowest frequencies, depend on the mesh. The four-phonon rates are sampled at random, so the lifetime and share of a mode that is scattered mostly that way can be far off.", "Tunnelling between branches is in the conductivity, and is left out of the shares of the heat and of the medians.", "The grains' walls are taken to scatter every phonon. The values by axis within one grain include tunnelling.", "An element's sites are numbered in the order in which the structure lists them.", "Wavevectors q are in the reciprocal axes of the conventional cell.", "The values leave out spin–orbit coupling.", "The remaining notes are on the crystal's structure and ground state.", "The gap in r²SCAN+rVV10 is typically 20 to 30% too narrow, by our tests.", "With spin–orbit coupling a gap in r²SCAN+rVV10 is usually too narrow, so it needn't be nearer the real one than the gap without."], "caution": "Some of these results are doubtful; see the notes after them.", "values": {"conductivity_W_per_m_K": 10, "conductivity_by_axis_W_per_m_K": {"a": 12, "b": 12, "c": 5.4}, "isotopically_pure_conductivity_W_per_m_K": 11, "conductivity_in_100_nm_grains_W_per_m_K": 5.7, "conductivity_by_axis_within_one_100_nm_grain_W_per_m_K": {"a": 7.4, "b": 7.4, "c": 2.4}, "frequency_below_which_heat_is_carried_in_100_nm_grains_cm-1": {"50%": 68, "90%": 113}, "percent_of_heat_by_the_lowest_three_branches_in_100_nm_grains": 12, "lattice_thermal_diffusivity_mm2_per_s": 7.1, "isochoric_heat_capacity_MJ_per_m3_K": 1.4, "heat_carriers": {"median_free_path_nm": 58, "median_speed_km_per_s": 1.9, "median_lifetime_ps": 28, "percent_of_heat_capacity_that_carries_half_the_heat": 3.3}, "heat_carriers_along_the_best_direction": {"median_speed_km_per_s": 1.5, "median_lifetime_ps": 25, "percent_of_heat_capacity_that_carries_half_the_heat": 2.6}, "heat_carriers_along_the_worst_direction": {"median_speed_km_per_s": 2.0, "median_lifetime_ps": 77, "percent_of_heat_capacity_that_carries_half_the_heat": 0.26}, "frequency_below_which_heat_is_carried_cm-1": {"50%": 54, "90%": 97}, "percent_of_heat_by_frequency_cm-1": {"0 to 20": 13, "20 to 40": 24, "40 to 60": 19, "60 to 80": 22, "80 to 100": 14, "100 to 120": 4, "over 120": 5}, "percent_of_heat_by_branch": {"1": 6, "2": 9, "3": 4, "4": 6, "5": 7, "6": 5, "7 to 60": 64}, "modes_that_carry_the_most_heat": [{"branch": 8, "at": "q = (1/11, 0, 0)", "equivalent_wavevectors": 6, "frequency_cm-1": 37, "speed_km_per_s": 4.2, "lifetime_ps": 68, "percent_of_heat": 3.5}, {"branch": 5, "at": "q = (0, 0, 1/3)", "equivalent_wavevectors": 2, "frequency_cm-1": 15, "speed_km_per_s": 4.7, "lifetime_ps": 520, "percent_of_heat": 3.2}, {"branch": 8, "at": "q = (1/11, 0, 1/3)", "equivalent_wavevectors": 6, "frequency_cm-1": 40, "speed_km_per_s": 3.6, "lifetime_ps": 64, "percent_of_heat": 2.1}, {"branch": 8, "at": "q = (0, 1/11, 1/3)", "equivalent_wavevectors": 6, "frequency_cm-1": 39, "speed_km_per_s": 3.4, "lifetime_ps": 69, "percent_of_heat": 2.1}, {"branch": 2, "at": "q = (1/11, 0, 0)", "equivalent_wavevectors": 6, "frequency_cm-1": 17, "speed_km_per_s": 2.1, "lifetime_ps": 140, "percent_of_heat": 1.8}, {"branch": 1, "at": "q = (1/11, 0, 0)", "equivalent_wavevectors": 6, "frequency_cm-1": 17, "speed_km_per_s": 1.9, "lifetime_ps": 160, "percent_of_heat": 1.8}, {"branch": 10, "at": "q = (0, 0, 1/3)", "equivalent_wavevectors": 2, "frequency_cm-1": 30, "speed_km_per_s": 4.6, "lifetime_ps": 140, "percent_of_heat": 1.4}, {"branch": 2, "at": "q = (1/11, 0, 1/3)", "equivalent_wavevectors": 6, "frequency_cm-1": 18, "speed_km_per_s": 1.9, "lifetime_ps": 150, "percent_of_heat": 1.4}], "heat_capacity_weighted_anharmonic_linewidth_percent_of_frequency": 0.85, "cubic_forces_at_classical_thermal_displacements_percent_of_harmonic": 22, "four_phonon_percent_of_heat_carrying_phonons_scattering": 18, "tunnelling_percent_of_conductivity": 2}, "structure": {"cell": {"a": 4.278, "c": 34.591}, "sites": [["Mg", "1a", 0, 0, 0], ["Mg", "1a", 0, 0, 0.1933], ["Mg", "1a", 0, 0, 0.3869], ["Mg", "1a", 0, 0, 0.5804], ["Mg", "1a", 0, 0, 0.7903], ["Mg", "1b", "1/3", "2/3", 0.0966], ["Mg", "1b", "1/3", "2/3", 0.2901], ["Mg", "1b", "1/3", "2/3", 0.4836], ["Mg", "1b", "1/3", "2/3", 0.6771], ["Mg", "1b", "1/3", "2/3", 0.8869], ["Te", "1a", 0, 0, 0.7096], ["Te", "1a", 0, 0, 0.9193], ["Se", "1a", 0, 0, 0.119], ["Se", "1a", 0, 0, 0.3125], ["Se", "1a", 0, 0, 0.506], ["Se", "1b", "1/3", "2/3", 0.0222], ["Se", "1b", "1/3", "2/3", 0.2157], ["Se", "1b", "1/3", "2/3", 0.4093], ["Se", "1b", "1/3", "2/3", 0.6028], ["Se", "1b", "1/3", "2/3", 0.8125]], "relaxed_in": "r²SCAN+rVV10", "starting_structure": "a calculated one from the Alexandria database"}, "ground_state": {"method": "r²SCAN+rVV10", "program": "dft", "energy_above_hull_meV_per_atom": 31, "magnetic_order": "none"}, "notes_on_the_results": {"notes": ["The conductivity would be 24% higher without four-phonon scattering, and 2% lower in the relaxation-time approximation.", "Our own correction for the longest sound waves, which phono3py's mesh samples poorly, gives 6% of the conductivity.", "By the fitted force constants, the lowest optical mode at Γ is 19 cm⁻¹, moving the atoms mostly perpendicular to c, with 54% of its kinetic energy on Se (13% on Se7 and 13% on Se4), 25% on Te (18% on Te1) and 21% on Mg; and the lowest mode of the waves that double the cell, at A, is 9 cm⁻¹, moving the atoms mostly perpendicular to c, with 68% of its kinetic energy on Se (13% on Se6 and 12% on Se2) and 23% on Mg. Under 40 cm⁻¹ the fit can be off by tens of cm⁻¹, and can hide a weak instability. A mode can be low because its atoms are heavy, so these shares needn't show which atom is held most loosely.", "In its harmonic spectrum, by frozen waves, a mode at Γ or on the zone's boundary is too soft, beside the calculation's noise, to be sure of its frequency or that it's real."]}, "run_times": {"this_property": ["Drawing of randomly displaced supercells: 2 s on 4 vCPUs (Intel Xeon).", "r²SCAN+rVV10 single point, 74 runs: from 20 s (80 atoms, 4 k-points) to 59 s (100 atoms, 12 k-points) on 16 vCPUs (AMD EPYC), summing to 41 min.", "r²SCAN DFPT permittivity and Born charges with their ground state (20 atoms, 49 k-points, further k-points of its own for the field's response): 72 s on 16 vCPUs (AMD EPYC).", "phono3py and FourPhonon, phonon Boltzmann transport with three-phonon scattering and randomly sampled four-phonon processes, after a fit of force constants to given forces (20 atoms, 363 three-phonon q-points): 6.5 min on 16 vCPUs (AMD EPYC).", "Together these used 13 vCPU-hours."]}}